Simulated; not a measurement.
{"formula": "AsSe2", "space_group": "C2/m", "property": "electronic permittivity and Born charges", "method": {"name": "HSE06 perturbation theory, with the ions held, on the structure from r²SCAN+rVV10", "program": "dft", "known_error": "In our tests of HSE06 on 19 crystals without moments, the electronic permittivity was typically 2% from the measured one, and at worst 35% too low."}, "notes": ["Those differ slightly, which adds to the error of any difference between the runs, and can by itself fail a check.", "The indices and the reflectance, at normal incidence, hold well below the gap and above the vibrations, and the polarisability is by Clausius and Mossotti's relation. A single permittivity is a mean over directions, and the single index and the reflectance follow from the mean electronic permittivity. The principal indices are listed lowest first, and the birefringence is their spread.", "Tensors have x along a and y in the plane of a and b, and a Born tensor is that of the atom at its site's listed position, with a row for each direction of the field. An element's sites are numbered in the structure's order."], "caution": "Some of these results are doubtful; see the notes after them.", "values": {"electronic_permittivity": 12.5, "refractive_index": 3.54, "principal_refractive_indices": [2.615, 3.611, 4.21], "birefringence": 1.595, "reflectance_below_the_gap": 0.313, "electronic_polarisability_Å3_per_formula_unit": 14.5, "electronic_permittivity_tensor": [[13.0, 0, 0.63], [0, 17.7, 0], [0.63, 0, 6.9]], "born_charges_e": [{"site": "As", "mean": 4.65, "tensor": [[4.38, 0, 1.48], [0, 8.13, 0], [0.63, 0, 1.44]]}, {"site": "Se1", "mean": -2.44, "tensor": [[-2.61, 0, -0.04], [0, -3.67, 0], [-0.2, 0, -1.04]]}, {"site": "Se2", "mean": -2.21, "tensor": [[-1.76, 0, -1.45], [0, -4.46, 0], [-0.42, 0, -0.4]]}]}, "structure": {"cell": {"a": 14.973, "b": 3.851, "c": 5.711, "beta": 111.29}, "sites": [["As", "4i", 0.1567, 0, 0.0564], ["Se", "4i", 0.2096, 0, 0.7109], ["Se", "4i", 0.4726, 0, 0.1706]], "relaxed_in": "r²SCAN+rVV10", "starting_structure": "a calculated one from the Alexandria database"}, "ground_state": {"method": "r²SCAN+rVV10", "program": "dft", "energy_above_hull_meV_per_atom": 41, "magnetic_order": "none"}, "notes_on_the_results": {"notes": ["The field's first k-mesh was too coarse, so HSE06's response is from a finer one.", "Light that passes straight through the layers has indices of 3.594 and 4.210, which differ by 0.615.", "Where the gap without exact exchange is narrow or closed, as it is here, HSE06's electronic permittivity can be far off.", "The structure's stability wasn't tested in HSE06. In r²SCAN+rVV10 a vibration at Γ is imaginary, at 78i cm⁻¹.", "The remaining notes are on the crystal's structure and ground state.", "Another structure of this formula, one from Alexandria in space group C2, lies 26 meV per atom below the crystal.", "At its size, the gap in r²SCAN+rVV10 is typically 20 to 40% too narrow, by our tests, and can be under half the real one."]}, "run_times": {"this_property": ["HSE06 single point (6 atoms, 48 k-points): 17 s on 16 vCPUs (AMD EPYC).", "HSE06 DFPT permittivity and Born charges with their ground state (6 atoms, 48 k-points): 16 min on 16 vCPUs (AMD EPYC).", "HSE06 DFPT permittivity and Born charges with their ground state (6 atoms, 243 k-points, 1,008-point k-mesh for the field's response in a reduced basis, 1,792-point k-mesh for the sum of the electric susceptibility, 18-point k-mesh for the exact exchange in that response): 22 min on 32 vCPUs (Intel Xeon).", "r²SCAN DFPT permittivity and Born charges with their ground state (6 atoms, 48 k-points): 2.7 min on 4 vCPUs (AMD EPYC).", "r²SCAN DFPT permittivity and Born charges with their ground state (6 atoms, 196 k-points, 1,176-point k-mesh for the density and further k-points of its own for the field's response): 83 s on 16 vCPUs (AMD EPYC).", "Together these used 17 vCPU-hours."]}}